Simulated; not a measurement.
{"formula": "PtCuZnAl", "space_group": "F-43m", "property": "optical response and colour of a metal", "method": {"name": "r²SCAN", "program": "dft", "known_error": "In our tests on 21 metals, its reflectance near 633 nm missed the measured one by 4 percentage points in the median, but by 19 to 28 in copper, TiN and AuAl₂, and in an earlier test by 38 in VN."}, "notes": ["The spectrum is that of independent particles, without local fields or spin–orbit coupling. The free electrons' damping isn't calculated, but taken as 0.1 eV. The transitions between bands are smeared by 0.1 eV, and their lifetimes, which would smooth peaks and dips, are left out.", "A reflectance is a flat surface's at normal incidence, and the colour is that of its mirror reflection in daylight. They and ε are means over polarisations. The film is free-standing and has that mean ε, and the sunlight is AM1.5G. The sphere is far smaller than the wavelength, and a value for a range is a mean over photon energy. The dip is the lowest clear local minimum from 390 to 750 nm, and its place is only rough.", "r²SCAN puts the filled d bands of Cu too high, so any transitions from them begin too low, in a true metal by some tenths of an eV.", "The lowest plasmon is taken as the first energy at which ε₁ rises through zero with an ε₂ under 2, or under 5 if that zero is sharp. The strongest peak of energy loss can lie far higher."], "structure": {"cell": {"a": 6.011}, "sites": [["Pt", "4a", 0, 0, 0], ["Cu", "4b", 0.5, 0.5, 0.5], ["Zn", "4c", 0.25, 0.25, 0.25], ["Al", "4d", 0.75, 0.75, 0.75]], "relaxed_in": "r²SCAN", "starting_structure": "a calculated one from the Open Quantum Materials Database"}, "values": {"unscreened_plasma_energy_of_free_electrons_eV": 8.52, "lowest_plasmon_eV": 2.45, "interband_onset_eV": null, "width_of_clear_window_above_plasmon_eV": 0.0, "reflectance_percent": {"450 nm": 36, "550 nm": 63, "633 nm": 89, "650 nm": 90}, "permittivity_at_633_nm": {"ε1": -11, "ε2": 2.5}, "dip_in_reflectance": {"wavelength_nm": 500, "reflectance_percent": 26}, "interband_ε2": {"0.5 eV": 43, "0.75 eV": 30, "1 eV": 9.3, "1.25 eV": 4.6, "1.5 eV": 2.9, "2 eV": 1.6, "3 eV": 10, "5 eV": 6.3}, "plasmonic_quality_−ε1/ε2_at_633_nm": 4.4, "colour_CIELAB": {"L*": 83, "a*": 19, "b*": 30, "C*": 36}, "sunlight_absorbed_by_an_opaque_piece_percent": 23, "daylight_through_a_10_nm_film_percent": 66, "absorption_of_a_small_sphere_in_water_um2_per_um3": {"400 to 700 nm": 29, "700 to 1350 nm": 1.1}, "mean_interband_ε2_from_800_to_2500_nm": 16}, "ground_state": {"method": "r²SCAN", "program": "dft", "energy_above_hull_meV_per_atom": 55, "magnetic_order": "none"}, "notes_on_the_results": {"notes": ["With the transitions between bands, the lowest plasmon lies at 2.45 eV, where the mean ε₁ rises through zero and ε₂, with the free electrons' part, is 4.0. With such a loss a zero counts only if its width is under a fifth of its energy, and this one's width is 0.41 eV.", "Up to 8 eV, the mean ε₂ of the transitions between bands has local peaks of 45 at 0.6 eV and 11 at 3.4 eV. It is already over 1 at 0.3 eV, the lowest energy that is looked at, so no onset is given. It is over 1 at the plasmon, so no clear window, in which it would stay under 1, opens there.", "Between 0.5 and 5 eV, a small sphere of it in water absorbs with its most prominent peak at 2.27 eV, where its cross-section for each volume is 84 μm² per μm³ and ε is −3.6 + 2.9i. The sphere's plasmon needs ε₁ near −3.5 and a small ε₂."]}, "run_times": {"this_property": ["r²SCAN single point with independent-particle optics (4 atoms, 10×10×10 k-mesh, 50 bands, k·p interpolation between the k-points): 20 s on 4 vCPUs (AMD EPYC)."]}}